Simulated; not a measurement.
{"fragment": "Ru(Me-amd)2", "formula": "RuC8H18N4", "abbreviations": {"Me-amd": "N,N'-dimethylacetamidinate, C4H9N2"}, "face": "RuAl(100)", "about": "Part of a network of reactions for the thermal atomic layer deposition of RuAl on itself. The slab was cut from the crystal at rev-vdW-DF2's lattice (a = 2.993 Å), and is 8.8 Å thick, with its lowest 57% of atoms held and Al outermost. In rev-vdW-DF2 it had the lowest surface energy of 8 endings of 5 low-index faces that aren't polar, each in its smallest cell, at chemical potentials midway between those of the film's equilibria with its two neighbouring solids. In rev-vdW-DF2's tests of this slab with Cl, CO and an adatom, a finer k-mesh than the energies' moved an energy of adsorption by up to 0.02 eV (0.9%), a wider cell (where the site was the same) by 0.02 eV (0.9%), and more held layers by 0.02 eV (1.2%), where the percentages are of those energies' mean size.", "method": "Plane-wave PAW DFT. rev-vdW-DF2 made the structures and vibrations, from starts that learned potentials proposed, and r²SCAN+rVV10, optB88-vdW and RPBE are single points on those structures. optB88-vdW is close kin to rev-vdW-DF2, so their agreement shows little, and RPBE has no dispersion, so it binds large fragments too weakly. A star marks what is adsorbed. Each fragment is alone in its cell on a clean face, where a film that grows is crowded and rough. Energies are electronic, with no zero-point energy unless they say so. The slab is Al72Ru54, with its lowest 72 atoms held, in a cell of 1.61 nm² by 27.5 Å, with a dipole correction. Its k-mesh is 2×2 shifted for structures and 3×3 for energies, which are extrapolated from a Gaussian smearing of 0.2 eV. Each energy had a search for lower electronic states. rev-vdW-DF2's also tested for a magnet, and the other methods have spin only where it found one. Free molecules and solids were relaxed in rev-vdW-DF2 too, in cells and meshes of their own, and each method has one cutoff for them and the slab. Atoms count as bonded within 1.22 times the sum of their covalent radii plus 0.1 Å, and hollows of different stacking aren't told apart. Wavenumbers are with the slab held still, so by the reduced mass the stretch of a bond to one of its atoms is too low, by up to about half where that atom is much the lighter.", "search": "The learned potential PET-MAD relaxed 112 starts, which were made by docking it at random sites. It then tried 96 changes to the lowest. Another learned potential relaxed 144 more starts. DFT relaxed 2 of the proposed structures.", "known_errors": ["Against 9 binding energies of H, O and small molecules on Ru, Rh and Ir, derived from measurements, the mean absolute error was 0.33 eV (29% of the mean size) in rev-vdW-DF2, 0.49 (43%) in r²SCAN+rVV10, 0.33 (29%) in optB88-vdW and 0.29 (25%) in RPBE. In rev-vdW-DF2, all of them were too strong. RPBE's error is mostly that of NH₃ and two alkanes, which it binds too weakly or not at all. In rev-vdW-DF2, 7 differences between them of over 0.2 eV (0.61 on average) were 25% off, and 100% had the right sign. So rev-vdW-DF2 missed our pass mark (0.2 eV and 25%, with differences under 50% off and 85% right in sign). Trends between faces are barely tested. No measured case had a halogen, a precursor or a large ligand, or was on Mo or a compound.", "In all 26 whole reactions that were checked against tabulated enthalpies (of metal halides, carbonyls and RuO₄), all four methods put the way from the gaseous precursor to the film too far uphill, by a mean 1.6 to 1.9 eV a molecule (47% to 57% of the mean size). Their spread doesn't show this error, and how it's shared among the steps is unknown.", "A random 75 early fragments were searched again, about three times as hard and from another seed. In rev-vdW-DF2 that found a state over 0.1 eV lower (3% of a mean formation energy) in 6 of them, by at most 0.8 eV. The larger ones among them had had about 50 to 65 starts on PET-MAD, where later ones have 112."], "first_starts_that_became_something_else_on_PET-MAD": {"RuH(CH3NC(CH3)NCH2)(Me-amd)*": 2}, "formation_energy_eV": {"reaction": "Ru(solid) + 8 CH4(g) + 4 NH3(g) → Ru(Me-amd)2* + 13 H2(g)", "rev-vdW-DF2": 6.56, "r²SCAN+rVV10": 7.71, "optB88-vdW": 6.21, "RPBE": 10.43, "range": "4.22 eV, 55% of their mean size (1.50 eV without RPBE)", "signs": "agree"}, "in_rev-vdW-DF2": {"bonded": "Ru to 4 Al; N to 1 Al (×4)", "bonds_to_the_slab_Å": {"Ru1–Al(s)": [2.81, 2.81, 2.81, 2.81], "N6–Al(s)": [2.0], "N12–Al(s)": [2.0], "N21–Al(s)": [2.0], "N27–Al(s)": [2.0]}, "own_bonds_Å": {"Ru1–N6": 2.15, "C2–N6": 1.47, "Ru1–C7": 2.07, "N6–C7": 1.41, "C7–C8": 1.5, "Ru1–N12": 2.15, "C7–N12": 1.41, "N12–C13": 1.47, "Ru1–N21": 2.15, "C17–N21": 1.47, "Ru1–C22": 2.07, "N21–C22": 1.41, "C22–C23": 1.5, "Ru1–N27": 2.15, "C22–N27": 1.41, "N27–C28": 1.47}, "bader_charge_e": -2.19, "bader_charges_e": {"Ru1": 0.25, "C2": 0.31, "N6": -1.26, "C7": 0.63, "C8": 0.03, "N12": -1.26, "C13": 0.31, "C17": 0.31, "N21": -1.26, "C22": 0.63, "C23": 0.03, "N27": -1.26, "C28": 0.31}, "work_function_eV": {"clean": 3.39, "with_it": 2.79}, "largest_move_of_a_slab_atom_Å": 0.2, "poses_and_their_eV_above_it_on_the_structures_mesh": [["Ru to 4 Al; N to 1 Al (×4)", 0.0], ["Ru to 4 Al and 1 Ru; N to 1 Al (×4)", 0.09]], "structure_Å": "Ru1 0.00 0.00 2.03; C2 -0.45 2.98 2.95; H3 -0.80 2.48 3.87; H4 -1.34 3.22 2.35; H5 0.06 3.92 3.20; N6 0.42 2.10 2.15; C7 1.33 1.33 2.90; C8 1.81 1.81 4.24; H9 1.02 2.28 4.82; H10 2.23 0.99 4.84; H11 2.61 2.56 4.09; N12 2.10 0.42 2.15; C13 2.98 -0.45 2.95; H14 3.92 0.07 3.21; H15 3.24 -1.33 2.35; H16 2.48 -0.80 3.87; C17 -2.98 0.45 2.95; H18 -2.48 0.80 3.87; H19 -3.92 -0.06 3.20; H20 -3.22 1.34 2.35; N21 -2.10 -0.42 2.15; C22 -1.33 -1.33 2.90; C23 -1.81 -1.81 4.24; H24 -2.55 -2.62 4.09; H25 -0.99 -2.22 4.85; H26 -2.29 -1.02 4.82; N27 -0.42 -2.10 2.15; C28 0.45 -2.98 2.95; H29 0.80 -2.48 3.87; H30 1.33 -3.24 2.35; H31 -0.07 -3.92 3.21; Al(s) -0.08 -2.11 0.18; Al(s) 0.08 2.11 0.18; Al(s) -2.11 -0.08 0.18; Al(s) 2.11 0.08 0.18"}, "run_times": ["a search for a fragment's poses with the learned potential PET-MAD (157 atoms): 1,442 s on 16 vCPUs (AMD EPYC).", "relaxations with a learned potential, and not DFT (157 atoms): 49 s on one shared H100.", "rev-vdW-DF2 relaxation of a slab, 3 runs (126 to 157 atoms): 84 to 744 s each on 16 vCPUs (AMD EPYC, Intel Xeon).", "rev-vdW-DF2 single point on a slab, with a search for lower electronic states, 4 runs (126 to 157 atoms): 52 to 442 s each on 16 vCPUs (AMD EPYC).", "r²SCAN+rVV10 single point on a slab, with a search for lower electronic states, 2 runs (126 to 157 atoms): 325 to 403 s each on 16 vCPUs (AMD EPYC, Intel Xeon).", "optB88-vdW single point on a slab, with a search for lower electronic states, 2 runs (126 to 157 atoms): 90 to 91 s each on 16 vCPUs (AMD EPYC).", "RPBE single point on a slab, with a search for lower electronic states, 2 runs (126 to 157 atoms): 55 to 63 s each on 16 vCPUs (AMD EPYC).", "rev-vdW-DF2 force constants of an adsorbate by finite differences in the DFT code, 6 runs (157 atoms): 761 to 2,448 s each on 16 vCPUs (AMD EPYC, Intel Xeon)."]}